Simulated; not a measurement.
{"formula": "C13H11N3O5", "space_group": "P2_1", "property": "refractive index and optical absorption", "method": {"name": "r²SCAN+rVV10 by independent particles, moved to HSE06's gap, without excitons, local fields, phonons or spin–orbit coupling", "program": "dft", "known_error": "In our tests on three crystals of molecules or rare-gas atoms the refractive index was 6 to 9% too high, partly because their relaxed cells are denser than the measured ones."}, "notes": ["Local fields, which are strong in a molecule or a molecular ion, would lower the index most along its bonds, and can halve the birefringence, though they hardly changed a carbonate's.", "The onsets rest on HSE06's gap, which is too narrow in such crystals, and leave out excitons, which lower a real edge and so take back much of that error, or reverse it. In our two tests, that gap lay 0.3 and 0.4 eV above the measured edge of absorption.", "Coordinates of k are in the reciprocal axes of the conventional cell.", "The remaining notes are on the crystal's structure and ground state.", "In a crystal of molecules, the gap in r²SCAN+rVV10 was typically 35 to 45% narrower than by G₀W₀ in our tests."], "caution": "The crystal's structure or ground state is in some doubt; see the notes after the results.", "structure": {"cell": {"a": 8.434, "b": 7.127, "c": 10.434, "beta": 106.79}, "sites": [["C", "2a", 0.0397, 0, 0.3634], ["C", "2a", 0.0898, 0.4356, 0.757], ["C", "2a", 0.1543, 0.9196, 0.0536], ["C", "2a", 0.1502, 0.2507, 0.7938], ["C", "2a", 0.2706, 0.2666, 0.9136], ["C", "2a", 0.2895, 0.0671, 0.1175], ["C", "2a", 0.3497, 0.7679, 0.2171], ["C", "2a", 0.3691, 0.3667, 0.5851], ["C", "2a", 0.3744, 0.1349, 0.0113], ["C", "2a", 0.4079, 0.9522, 0.2246], ["C", "2a", 0.4281, 0.1833, 0.5953], ["C", "2a", 0.4296, 0.6295, 0.3048], ["C", "2a", 0.451, 0.5037, 0.6765], ["H", "2a", -0.0166, 0.4446, 0.5461], ["H", "2a", 0.0416, 0.1528, 0.366], ["H", "2a", 0.1603, 0.9477, 0.3607], ["H", "2a", 0.1292, 0.6366, 0.0884], ["H", "2a", 0.1284, 0.2727, 0.1128], ["H", "2a", 0.2599, 0.4044, 0.5051], ["H", "2a", 0.3636, 0.0793, 0.5235], ["H", "2a", 0.382, 0.4874, 0.2975], ["H", "2a", 0.4052, 0.6468, 0.6686], ["H", "2a", 0.4058, 0.015, -0.0414], ["H", "2a", 0.489, 0.2058, 0.0658], ["O", "2a", -0.0473, 0.0836, 0.6451], ["O", "2a", 0.0254, 0.9494, 0.9634], ["O", "2a", 0.2265, 0.2162, 0.1758], ["O", "2a", 0.19, 0.9493, 0.7367], ["O", "2a", 0.2824, 0.4471, 0.9477], ["N", "2a", 0.095, 0.0831, 0.7211], ["N", "2a", 0.1703, 0.5551, 0.8475], ["N", "2a", 0.2004, 0.7543, 0.1143]], "relaxed_in": "r²SCAN+rVV10", "starting_structure": "a measured one from the Crystallography Open Database"}, "values": {"refractive_index_at_long_wavelengths": 1.77, "electronic_permittivity": 3.14, "refractive_index_at_589_nm": 1.82, "refractive_index_at_589_nm_by_polarisation": {"at 36° from c": 1.55, "along b": 1.87, "at 52° from a": 2.02}, "birefringence_at_long_wavelengths": 0.413, "birefringence_at_589_nm": 0.466, "abbe_number": 20, "onset_of_direct_absorption_at_1_per_μm_eV": 3.27, "onset_above_band_gap_eV": 0.01, "onset_of_direct_absorption_at_10_per_μm_eV": 4.04, "direct_absorption_at_589_nm_per_μm": 0, "efficiency_of_an_ideal_solar_cell_0.5_μm_thick_by_direct_absorption_percent": 0.9}, "ground_state": {"method": "r²SCAN+rVV10", "program": "dft", "energy_above_hull_meV_per_atom": 370, "magnetic_order": "none"}, "notes_on_the_results": {"notes": ["Every transition is moved up by 0.86 eV, which makes the least direct gap 3.27 eV, as in HSE06. That is also its band gap.", "The transition across r²SCAN+rVV10's least direct gap, at a point near k = (0, 0.25, 0.5), is weak: its Kane energy 2|p|²/m is 0.02 eV, as a mean over polarisations. That is summed over the 2 transitions within about 0.03 eV of the lowest. The first transition at that point whose mean Kane energy is 1 eV or more lies 1.88 eV higher.", "The polarisations' onsets lie close together: their spread, from where one reaches 1 per μm to where all do, is 0.02 eV.", "Up to 10 eV, the mean ε₂, smoothed by 0.1 eV, has 5 peaks, of which the lowest in energy and the most prominent are 0.94 at 4.1 eV, 1.9 at 4.7 eV, 5.5 at 5.5 eV and 3.4 at 6.4 eV.", "The remaining notes are on the crystal's structure and ground state.", "The crystal's relaxation moved far from the starting structure.", "Its volume ends 7% smaller and its cell's c ends 7% shorter than in the measured structure from which it began. The calculation leaves out thermal and zero-point expansion."]}, "run_times": {"this_property": ["HSE06 single point with band energies (64 atoms, 18 k-points, bands at 7 k-points): 78 s on 32 vCPUs (Intel Xeon).", "r²SCAN+rVV10 single point with independent-particle optics (64 atoms, 36 k-points, 18-point k-mesh for the optics, 257 bands, k·p interpolation between the k-points): 68 s on 16 vCPUs (Intel Xeon).", "r²SCAN+rVV10 single point with independent-particle optics (64 atoms, 36 k-points, 1 k-point for the optics, 82 empty bands): 66 s on 16 vCPUs (Intel Xeon).", "Together these used 77 vCPU-minutes."]}}